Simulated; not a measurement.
{"formula": "K3Pm3US8", "space_group": "R-3m", "property": "effective masses", "method": {"name": "r²SCAN+rVV10 without spin–orbit coupling or phonons, as the bare bands' conductivity masses, averaged over each edge's carriers at 300 K", "program": "Our DFT code and BoltzTraP2 26.3.1"}, "notes": ["A carrier's mass is the harmonic mean over directions.", "The distance to the next band is the least at one k-point, among the states within 0.1 eV of the edge.", "The masses are averaged over magnetic domains.", "Real 4f levels, which are left out, can lie within the gap, and then take the place of a band edge.", "The moments are held in their order, which a real crystal may have lost at 300 K. Another order, even of nearly the same energy, can halve or double a heavy mass.", "Values are capped at 50 mₑ. A heavier mass is only rough, and the interpolation's noise can make it far too light.", "In reality an actinide's 5f bands are much changed by spin–orbit coupling and by correlation, which are left out, so the figures for any edge that is made of them are only a rough guide.", "The remaining notes are on the crystal's structure and ground state.", "Pm is calculated as trivalent, with its 4f electrons held in the core, so their moment and levels are left out. Its PAW file is pslibrary's, regenerated with an added f projector that was set by agreement with VASP.", "A partly filled 5f shell has several states in r²SCAN, and a calculation can end in one that is up to 0.1 eV per atom above the lowest, with another gap and another ranking of the magnetic orders.", "The ground state's moments on uranium are the spins alone, without the orbital moments that spin–orbit coupling brings. The real moments on uranium, and their order, may be quite different, or they may vanish.", "r²SCAN puts the filled 5f levels of uranium too high and the empty ones too low, so the real gap may be much wider than r²SCAN's.", "r²SCAN+rVV10 can choose the wrong magnetic order, or give one to a crystal that really has none."], "caution": "Some of these results are doubtful; see the notes after them.", "structure": {"cell": {"a": 8.225, "c": 22.017}, "sites": [["K", "9d", 0.5, 0, 0.5], ["Pm", "9e", 0.5, 0, 0], ["U", "3a", 0, 0, 0], ["S", "6c", 0, 0, 0.2638], ["S", "18h", 0.1612, 0.8388, 0.067]], "relaxed_in": "r²SCAN+rVV10", "starting_structure": "a calculated one from the Alexandria database"}, "values": {"electron_mass_mₑ": 12, "electron_masses_by_direction_mₑ": {"in the ab plane": 8.2, "along c": "over 50"}, "electron_density_of_states_mass_mₑ": 9.1, "effective_density_of_conduction_states_at_300_K_per_cm3": 6.9e+20, "distance_to_the_next_conduction_band_of_its_spin_eV": 0.13, "hole_mass_mₑ": 19, "hole_masses_by_direction_mₑ": {"in the ab plane": 13, "along c": "over 50"}, "hole_density_of_states_mass_mₑ": 9.8, "effective_density_of_valence_states_at_300_K_per_cm3": 7.7e+20, "distance_to_the_next_valence_band_of_its_spin_eV": 0.05}, "ground_state": {"method": "r²SCAN+rVV10", "program": "our DFT code", "energy_above_hull_meV_per_atom": 23, "magnetic_order_without_4f_moments": "antiferromagnetic"}, "notes_on_the_results": {"notes": ["Electrons: 8.17 mₑ in the ab plane and 3500 along c, with a harmonic mean of 12.2. Their density-of-states mass, with all bands and valleys, is 9.13 mₑ. At the edge's own wavevector, the next band of its spin lies 0.27 eV higher. Among the states within 0.1 eV of the edge, that vertical distance falls to about 0.13 eV.", "Holes: 13.4 mₑ in the ab plane and 210 along c, with a harmonic mean of 19.4. Their density-of-states mass, with all bands and valleys, is 9.78 mₑ. At the edge's own wavevector, the next band of its spin lies 0.06 eV lower. Among the states within 0.1 eV of the edge, that vertical distance falls to about 0.05 eV.", "HSE06 puts a band edge in another valley, so the masses may differ from these.", "The gap of these bands, 0.91 eV, is well under HSE06's, 2.64, so their edges may be other states than the real ones, or have other shapes.", "The magnetic cell is twice as large as the crystal's primitive cell. That folds the bands, so the next band can be the same one, brought from another wavevector.", "The remaining notes are on the crystal's structure and ground state.", "A further run in VASP shows that spin–orbit coupling may open, close or invert a gap in the ground state."], "on_the_method": {"known_error": "We have no test on magnets or on bands as narrow as its electrons' and holes', whose masses depend strongly on the functional, and whose real carriers often hop as small polarons."}}, "run_times": {"this_property": ["Our DFT code, r²SCAN+rVV10 single point with band energies, 4 runs (30 atoms, 60 k-points, spin-polarised): from 4.9 min (bands at 38 k-points) to 15 min (bands at 320 k-points) on 16 vCPUs (Intel Xeon), summing to 38 min.", "BoltzTraP2, band interpolation and Boltzmann transport (30 atoms, 12 bands, 227 irreducible k-points): 3 s on 4 vCPUs (Intel Xeon).", "Together these used 10 vCPU-hours."]}}